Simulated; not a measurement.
{"formula": "Cu3Zn", "space_group": "Pm-3m", "property": "surface energy and work function", "of": {"face": "(1 1 0)", "termination": "half a plane of Cu, with CuZn at 1.28 Å beneath it as cut"}, "method": {"name": "r²SCAN on a slab", "program": "dft", "known_error": "In our r²SCAN tests, work functions were 0.2 eV too low on average and up to 0.7 (37 faces of 16 crystals), and five elements' mean surface energies within 21% of measurement; compounds' are untested."}, "notes": ["The surface stress is rough: in our test on one face of a metal, it went from 0.8 to 1.9 N/m with the mesh and the thickness.", "The cut leaves half of one plane on each side, and a face that ends in a whole plane can have very different values.", "The cut breaks 32.3 Cu–Cu (2.56 Å) and 32.3 Cu–Zn (2.56 Å) bonds per nm², for the two new faces together.", "The slab is bare and stoichiometric. A learned potential (PET-OMat) chose its cut and starting positions, from which r²SCAN relaxed it. A reconstruction may have been missed, and no other thickness was tried."], "structure": {"cell": {"a": 3.625}, "sites": [["Cu", "3c", 0, 0.5, 0.5], ["Zn", "1a", 0, 0, 0]], "relaxed_in": "r²SCAN", "starting_structure": "a calculated one from the Alexandria database", "slab": {"atoms": 48, "thickness_A": 15.4, "surface_cell": {"a": 5.13, "b": 7.25, "gamma": 90.0}}}, "values": {"surface_energy_J_per_m2": 1.68, "work_function_eV": 4.5, "tensile_surface_stress_averaged_over_directions_N_per_m": 1.9, "outer_atoms_move_out_from_slab_middle_A": {"Cu": -0.22}}, "ground_state": {"method": "r²SCAN", "program": "dft", "energy_above_hull_meV_per_atom": 0, "magnetic_order": "none"}, "notes_on_the_results": {"notes": ["Another cut of this face gives 1.68 J/m², as the mean of its two sides."]}, "run_times": {"this_property": ["The learned potential PET-OMat, first guess at the structure, which DFT may not use (4 atoms): 9 s on 4 vCPUs (AMD EPYC).", "The learned potential PET-OMat, screening and relaxations of candidate slabs, 3 runs (at most 112 atoms): from 23 s (1 face) to 60 s (8 faces) on 16 vCPUs (Intel Xeon), summing to 1.8 min.", "r²SCAN relaxation in a fixed cell, 4 runs (cell with vacuum): from 14 s (16 atoms, 100 k-points, 5 steps) to 47 s (24 atoms, 80 k-points, 4 steps) on 16 vCPUs, summing to 2.2 min.", "r²SCAN single point, 3 runs (cell with vacuum): from 14 s (28 atoms, 121 k-points) to 65 s (48 atoms, 88 k-points) on 16 vCPUs (AMD EPYC), summing to 2.2 min.", "r²SCAN single point, 5 runs: from 14 s (4 atoms, 4,050 k-points) to 67 s (8 atoms, 2,288 k-points) on 4 vCPUs (Intel Xeon), summing to 3.3 min.", "Together these used 1.9 vCPU-hours.", "These runs were for 4 cuts of its faces together."]}}